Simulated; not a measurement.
{"series": "added HF, on diamond(100)-(2×1), with one H on each dimer atom", "what_changes": "the coverage", "about": "These values are gathered from the members' own records, and the series may have further members that aren't given here. A pair of members is compared in the methods that have both. The methods disagree on it if two put it in opposite orders, each by more than any stated margin, and it's otherwise too close to tell if one is within that margin. Signs are counted likewise. A percentage is null where the mean size is within the margin. Agreement between methods doesn't show that they're right.", "quantities": [{"quantity": "the mean energy of HF(g) → HF(surface, split or whole), in eV", "methods_and_checks": ["r²SCAN+rVV10, on the lowest structures that a search on learned potentials and DFT's relaxations found. A mean or a change counts from the starting surface. RPBE, rev-vdW-DF2 and HSE06 are single points on the r²SCAN+rVV10 structures and lattice, and of those only rev-vdW-DF2 has dispersion. The cell keeps the untreated lattice, so a modified layer can be strained. Energies have no zero-point, thermal or spin–orbit terms, and none is a barrier. Against measurements, r²SCAN+rVV10 overbound atoms on metals by a mean 12% of their bonds (28% for halogens), where RPBE erred by 5%, and its shifts of levels were off by 38%. Both missed our marks. No binding energy was checked on a semiconductor."], "members": [{"member": "1.0 per nm², or 1/16 for each (1×1) cell of the unreconstructed face", "note": "Back bonds broken in the cell: 1. Added atoms that lie beneath a neighbour: 0. Still whole: 0 of the 1 HF. A whole HF that only dispersion holds didn't count, and would probably be lower.", "r²SCAN+rVV10": 0.98, "RPBE": 1.69, "rev-vdW-DF2": 1.13, "HSE06": 1.29}, {"member": "2.0 per nm², or 1/8 for each (1×1) cell of the unreconstructed face", "note": "Back bonds broken in the cell: 1. Added atoms that lie beneath a neighbour, other than H on N, O or a halogen: 0. Still whole: 1 of the 2 HF. A whole HF that only dispersion holds didn't count, and would probably be lower.", "r²SCAN+rVV10": 0.29, "rev-vdW-DF2": 0.39, "HSE06": 0.51}, {"member": "3.0 per nm², or 3/16 for each (1×1) cell of the unreconstructed face", "note": "Back bonds broken in the cell: 1. Added atoms that lie beneath a neighbour, other than H on N, O or a halogen: 0. Still whole: 2 of the 3 HF. A whole HF that only dispersion holds didn't count, and would probably be lower.", "r²SCAN+rVV10": 0.03, "RPBE": 0.44, "rev-vdW-DF2": 0.11, "HSE06": 0.23}, {"member": "4.0 per nm², or 1/4 for each (1×1) cell of the unreconstructed face", "note": "Back bonds broken in the cell: 1. Added atoms that lie beneath a neighbour, other than H on N, O or a halogen: 0. Still whole: 3 of the 4 HF. A whole HF that only dispersion holds didn't count, and might be lower.", "r²SCAN+rVV10": -0.1, "RPBE": 0.28, "rev-vdW-DF2": -0.02, "HSE06": 0.09}, {"member": "5.9 per nm², or 3/8 for each (1×1) cell of the unreconstructed face", "note": "Back bonds broken in the cell: 1. Added atoms that lie beneath a neighbour, other than H on N, O or a halogen: 0. Still whole: 5 of the 6 HF. A whole HF that only dispersion holds didn't count, and might be lower.", "r²SCAN+rVV10": -0.2, "RPBE": 0.13, "rev-vdW-DF2": -0.13, "HSE06": -0.03}]}, {"quantity": "the rise of the vacuum level over the slab's inside, in eV", "methods_and_checks": ["r²SCAN+rVV10, on the lowest structures that a search on learned potentials and DFT's relaxations found. A mean or a change counts from the starting surface. RPBE, rev-vdW-DF2 and HSE06 are single points on the r²SCAN+rVV10 structures and lattice, and of those only rev-vdW-DF2 has dispersion. The cell keeps the untreated lattice, so a modified layer can be strained. Energies have no zero-point, thermal or spin–orbit terms, and none is a barrier. Against measurements, r²SCAN+rVV10 overbound atoms on metals by a mean 12% of their bonds (28% for halogens), where RPBE erred by 5%, and its shifts of levels were off by 38%. Both missed our marks. No binding energy was checked on a semiconductor. A rebuilt layer's shift of levels depends on the structure that its search ended in, which all the methods share. In 76 such layers a second search moved it by a mean 22% (0.24 eV) in r²SCAN+rVV10, and by up to 2 eV, with a change of sign. It moved 78 plain overlayers' shifts by a mean 4%, and seven of those by 0.05 to 0.5 eV."], "members": [{"member": "1.0 per nm², or 1/16 for each (1×1) cell of the unreconstructed face", "RPBE": 0.23, "rev-vdW-DF2": 0.24, "HSE06": 0.26}, {"member": "2.0 per nm², or 1/8 for each (1×1) cell of the unreconstructed face", "RPBE": 0.73, "rev-vdW-DF2": 0.73}, {"member": "3.0 per nm², or 3/16 for each (1×1) cell of the unreconstructed face", "HSE06": 0.79}, {"member": "4.0 per nm², or 1/4 for each (1×1) cell of the unreconstructed face", "r²SCAN+rVV10": 0.83, "RPBE": 0.81, "rev-vdW-DF2": 0.8, "HSE06": 0.86}, {"member": "5.9 per nm², or 3/8 for each (1×1) cell of the unreconstructed face", "r²SCAN+rVV10": 0.73, "RPBE": 0.72, "rev-vdW-DF2": 0.7, "HSE06": 0.76}]}, {"quantity": "the energy to take off CH₂(g), in eV", "methods_and_checks": ["r²SCAN+rVV10. Each value is one local removal from the lowest structure that a search found, with ligands from within 5 Å. What stays behind was only relaxed, so a value is an upper bound, and can jump by several eV between members with the atom that was within reach and how well its hole heals. All the methods share those structures, so their agreement doesn't make such a jump a trend in etching. None has been checked against a measurement. RPBE, rev-vdW-DF2 and HSE06 are single points on the r²SCAN+rVV10 structures and lattice, and of those only rev-vdW-DF2 has dispersion. The cell keeps the untreated lattice, so a modified layer can be strained. Energies have no zero-point, thermal or spin–orbit terms, and none is a barrier."], "members": [{"member": "1.0 per nm², or 1/16 for each (1×1) cell of the unreconstructed face", "note": "Bonds cut: 2 C–C. It had 2 of its 2 ligands already.", "RPBE": 5.05, "rev-vdW-DF2": 5.96, "HSE06": 6.16}, {"member": "2.0 per nm², or 1/8 for each (1×1) cell of the unreconstructed face", "note": "Bonds cut: 2 C–C. It had 2 of its 2 ligands already.", "RPBE": 5.06, "HSE06": 6.19}, {"member": "3.0 per nm², or 3/16 for each (1×1) cell of the unreconstructed face", "note": "Bonds cut: 2 C–C. It had 2 of its 2 ligands already.", "RPBE": 5.03, "rev-vdW-DF2": 5.98, "HSE06": 6.17}, {"member": "4.0 per nm², or 1/4 for each (1×1) cell of the unreconstructed face", "note": "Bonds cut: 2 C–C. It had 2 of its 2 ligands already.", "r²SCAN+rVV10": 6.0, "RPBE": 5.08, "rev-vdW-DF2": 6.03, "HSE06": 6.23}, {"member": "5.9 per nm², or 3/8 for each (1×1) cell of the unreconstructed face", "note": "Bonds cut: 2 C–C. It had 2 of its 2 ligands already.", "r²SCAN+rVV10": 5.98, "RPBE": 5.05, "rev-vdW-DF2": 6.0, "HSE06": 6.18}]}]}